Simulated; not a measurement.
{"formula": "(XeF2)(N2O4)", "space_group": "P-1", "property": "Bader charges", "method": {"name": "r²SCAN+rVV10, with Bader's analysis of the density", "program": "our DFT code", "known_error": "In our tests on over 100 crystals, our DFT code's and VASP's mean charges of an element differed by 0.01 e in the median, and by about 0.3 e at most, in perchlorates, where our DFT code's match a calculation with all the electrons."}, "notes": ["A Bader charge is not an oxidation state: in a salt it's usually smaller, and in an alloy it also counts how the atoms share the space.", "Our own script averages the atoms' charges, and gives any maximum of the density on a bond between two like atoms of a non-metal or metalloid to those atoms.", "The values leave out spin–orbit coupling.", "The remaining notes are on the crystal's structure and ground state.", "In a crystal of molecules, the gap in r²SCAN+rVV10 was typically 35 to 45% narrower than by G₀W₀ in our tests."], "structure": {"cell": {"a": 4.544, "b": 5.008, "c": 6.187, "alpha": 79.25, "beta": 88.39, "gamma": 80.56}, "sites": [["Xe", "1a", 0, 0, 0], ["N", "2i", 0.4984, 0.6373, 0.5727], ["O", "2i", 0.2829, 0.8082, 0.5347], ["O", "2i", 0.2885, 0.3907, 0.314], ["F", "2i", 0.2964, 0.233, 0.8536]], "relaxed_in": "r²SCAN+rVV10", "starting_structure": "a measured one from the Crystallography Open Database"}, "values": {"mean_charges_e": {"Xe": 1.26, "N": 0.77, "O": -0.39, "F": -0.62}, "mean_basin_volumes_Å3": {"Xe": 31.4, "N": 6.3, "O": 15.0, "F": 16.1}}, "ground_state": {"method": "r²SCAN+rVV10", "program": "our DFT code", "energy_above_hull_meV_per_atom": 106, "magnetic_order": "none"}, "run_times": {"this_property": ["Our DFT code, r²SCAN+rVV10 single point with Bader charges (9 atoms, 288 k-points): 9 s on 16 vCPUs (Intel Xeon)."]}}